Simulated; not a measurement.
{"formula": "VSe2", "space_group": "P6_3/mmc", "property": "electric field gradients and quadrupole couplings", "method": {"name": "r²SCAN+rVV10", "program": "dft", "known_error": "In our tests on 74 crystals, none a known magnet or with a U, 83 quadrupole couplings lay typically 10% from the measured ones, but small ones can be far off, and in four salts with nearly degenerate d orbitals Fe's Mössbauer splittings were mostly 1.6 to 3 times too large."}, "notes": ["The gradients are for atoms at rest. Vzz is the tensor's principal value of largest size. A coupling is the size of eQVzz/h, for the isotope's tabulated quadrupole moment Q (Stone, IAEA, INDC(NDS)-0833, 2021). A site's number counts its element's sites in the structure's order.", "The gradients are those of the magnetic state, whose order, uneven filling of the orbitals or slight distortion can give a site a gradient or an asymmetry that the structure's symmetry forbids. Where it makes a site's atoms differ, the largest is given. An NQR line leaves out the hyperfine field of that order, which would split it.", "The remaining notes are on the crystal's structure and ground state.", "Without a U, r²SCAN+rVV10 can turn an insulating sulfide or selenide with moments into a metal, as r²SCAN did GaV₄S₈ in our tests, though most such metals had no gap in HSE06 either.", "r²SCAN+rVV10 can give a metal moments that are too large, or that the real one lacks, and can choose the wrong order."], "caution": "Some of these results are doubtful; see the notes after them.", "structure": {"cell": {"a": 3.37, "c": 25.029}, "sites": [["V", "2a", 0, 0, 0], ["V", "2b", 0, 0, 0.25], ["Se", "4f", "1/3", "2/3", 0.0618], ["Se", "4f", "1/3", "2/3", 0.6873]], "relaxed_in": "r²SCAN+rVV10", "starting_structure": "a calculated one from the Alexandria database"}, "values": {"sites": {"V1": {"Vzz_1e21_V_per_m2": -4.06, "asymmetry": 0.0, "Vzz_axis": "along c", "isotope": "51V", "quadrupole_coupling_size_MHz": 5.1, "highest_NQR_line_MHz": 1.09}, "V2": {"Vzz_1e21_V_per_m2": -6.0, "asymmetry": 0.0, "Vzz_axis": "along c", "isotope": "51V", "quadrupole_coupling_size_MHz": 7.55, "highest_NQR_line_MHz": 1.62}, "Se1": {"Vzz_1e21_V_per_m2": -9.88, "asymmetry": 0.0}, "Se2": {"Vzz_1e21_V_per_m2": -9.2, "asymmetry": 0.0}}}, "ground_state": {"method": "r²SCAN+rVV10", "program": "dft", "energy_above_hull_meV_per_atom": 10, "magnetic_order": "ferrimagnetic", "kind_of_order_is_decided_in_this_method": false}, "notes_on_the_results": {"notes": ["By Löwdin's projections, V1's d orbitals hold 3.79 electrons, and dxy + dx²−y² − (dxz + dyz)/2 − dz² is −0.11, with z along the axis of Vzz; V2's d orbitals hold 3.81 electrons, and dxy + dx²−y² − (dxz + dyz)/2 − dz² is −0.16, with z along the axis of Vzz. These counts move charge from anions to cations, so they compare only between sites with like neighbours, and to about 0.03 electron. A positive imbalance makes Vzz more positive, but uneven p orbitals, which aren't counted, often outweigh it.", "At Se1 and Se2, a coarser mesh of k-points may change the gradient by up to a quarter, or by 0.04 × 10²¹ V/m² where it is small.", "The remaining notes are on the crystal's structure and ground state.", "The magnetic order is undecided, since the lowest states are too close to rank with confidence."]}, "run_times": {"this_property": ["r²SCAN+rVV10 single point with electric field gradients, 2 runs (12 atoms, spin-polarised): 30 s (450 k-points) and 37 s (1,083 k-points) on 16 vCPUs (AMD EPYC).", "r²SCAN+rVV10 single point (12 atoms, 450 k-points, spin-polarised): 48 s on 16 vCPUs (AMD EPYC).", "Together these used 31 vCPU-minutes."]}}